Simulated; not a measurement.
{"formula": "AcRhTcO6", "space_group": "P312", "property": "altermagnetism and spin splitting", "method": {"name": "r²SCAN", "program": "dft", "known_error": "Its classing of a given order agreed with a second analysis for all 137 antiferromagnets in our tests, so it is as sure as the calculated order and structure."}, "notes": ["In the calculated order, spins are opposed in all of the Tc–Tc pairs at 5.21 Å and in none at 5.27 Å. The real crystal's pattern can be another.", "The values leave out spin–orbit coupling.", "The remaining notes are on the crystal's structure and ground state.", "r²SCAN can choose the wrong magnetic order, or give one to a crystal that really has none."], "caution": "The crystal's structure or ground state is in some doubt; see the notes after the results.", "values": {"is_altermagnet": false, "largest_spin_moment_within_a_sphere_μB": 0.73}, "structure": {"cell": {"a": 5.273, "c": 5.214}, "sites": [["Rh", "1a", 0, 0, 0], ["Ac", "1d", "1/3", "2/3", 0.5], ["Tc", "1e", "2/3", "1/3", 0], ["O", "6l", 0.3428, 0.0546, 0.7938]], "relaxed_in": "r²SCAN", "starting_structure": "a calculated one from the Alexandria database"}, "ground_state": {"method": "r²SCAN", "program": "dft", "energy_above_hull_meV_per_atom": 43, "magnetic_order": "antiferromagnetic"}, "notes_on_the_results": {"notes": ["It isn't an altermagnet, since a translation takes one spin's atoms to the other's, which makes the two spins' bands the same at every k-point. None of the orders that were searched is one.", "The remaining notes are on the crystal's structure and ground state.", "Without a U, the gap in r²SCAN of a compound with moments on an open d shell can be several times too narrow."]}}